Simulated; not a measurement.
{"formula": "SrSbAsO6", "space_group": "P312", "property": "surface energy and band edges", "of": {"face": "(1 0 -1 0)", "terminations": ["2 O, with As at 0.16 Å beneath it as cut", "2 O, with Sb at 0.25 Å beneath it as cut"]}, "method": {"name": "r²SCAN on a slab, with HSE06 for the band edges that are marked so", "program": "dft", "known_error": "In our tests on ten faces, ionisation energies were on average 0.4 eV off in HSE06 and 0.8 in r²SCAN, and up to 1.1 and 1.7 too low (MgO), and seven faces' affinities 0.3 and 0.4 eV off on average, and up to 0.9 and 1.2; the surface energy is untested."}, "notes": ["The band edges are the crystal's own, and leave out the face's states in the gap, which either side may hold.", "The cut breaks 7.2 As–O (1.85 Å) and 7.2 Sb–O (1.99 Å) bonds per nm², for the two new faces together.", "The slab's two sides differ, so its energy and stress are their means, and any pair of numbers is in the order of the terminations.", "The slab is bare and stoichiometric. A learned potential (PET-OMat) chose its cut and starting positions, from which r²SCAN relaxed it, with its middle held. A reconstruction may have been missed.", "The values leave out spin–orbit coupling.", "The remaining notes are on the crystal's structure and ground state.", "The gap in r²SCAN is typically 20 to 30% too narrow, by our tests."], "caution": "Some of these results are doubtful; see the notes after them.", "structure": {"cell": {"a": 5.088, "c": 5.422}, "sites": [["Sr", "1a", 0, 0, 0], ["Sb", "1d", "1/3", "2/3", 0.5], ["As", "1f", "2/3", "1/3", 0.5], ["O", "6l", 0.3896, 0.0204, 0.3031]], "relaxed_in": "r²SCAN", "starting_structure": "a calculated one from the Alexandria database", "slab": {"atoms": 45, "thickness_A": 22.0, "surface_cell": {"a": 5.09, "b": 5.42, "gamma": 90.0}}}, "values": {"mean_surface_energy_J_per_m2": 1.33, "ionisation_energy_eV": [8.89, 8.29], "electron_affinity_eV": [4.99, 4.38], "ionisation_energy_hse06_eV": [9.78, 9.12], "electron_affinity_hse06_eV": [4.73, 4.07], "filled_surface_states_above_valence_top_eV": 0.5, "empty_surface_states_below_conduction_bottom_eV": 0.57, "mean_tensile_surface_stress_averaged_over_directions_N_per_m": 1.2, "outer_atoms_move_out_from_slab_middle_A": [{"O": 0.33}, {"O": 0.23}]}, "ground_state": {"method": "r²SCAN", "program": "dft", "energy_above_hull_meV_per_atom": 17, "magnetic_order": "none"}, "notes_on_the_results": {"notes": ["The surface stress isn't converged with thickness: a thinner slab gives 1.4 N/m."]}, "run_times": {"this_property": ["The learned potential PET-OMat, first guess at the structure, which DFT may not use (9 atoms): 9 s on 4 vCPUs (AMD EPYC).", "The learned potential PET-OMat, screening and relaxations of candidate slabs, 3 runs (at most 128 atoms): from 85 s (1 face) to 9.3 min (13 faces) on 16 vCPUs, summing to 12 min.", "r²SCAN single point, 8 runs (cell with vacuum): from 14 s (45 atoms, 12 k-points) to 68 s (72 atoms, 12 k-points) on 16 vCPUs, summing to 3.9 min.", "r²SCAN single point, 6 runs: from 10 s (9 atoms, 96 k-points) to 28 s (27 atoms, 16 k-points, cell with vacuum) on 4 vCPUs (AMD EPYC), summing to 93 s.", "r²SCAN relaxation in a fixed cell, 6 runs (cell with vacuum): from 9 s (27 atoms, 12 k-points, 5 steps) to 70 s (45 atoms, 12 k-points, 6 steps) on 16 vCPUs, summing to 3.5 min.", "r²SCAN single point with band energies, 3 runs (cell with vacuum): from 84 s (45 atoms, 12 k-points, bands at 29 k-points) to 2.7 min (72 atoms, 12 k-points, bands at 22 k-points) on 16 vCPUs (Intel Xeon), summing to 6.8 min.", "r²SCAN single point with band energies (9 atoms, 4×4×4 k-mesh, bands at 1 k-point): 5 s on 4 vCPUs (AMD EPYC).", "HSE06 single point with band energies (9 atoms, 4×4×4 k-mesh, bands at 2 k-points): 20 s on 16 vCPUs (AMD EPYC).", "HSE06 single point, 3 runs (cell with vacuum): from 27 s (27 atoms, 9 k-points) to 52 s (54 atoms, 6 k-points) on 16 vCPUs, summing to 2.1 min.", "Together these used 7.8 vCPU-hours.", "These runs were for 3 cuts of its faces together."]}}